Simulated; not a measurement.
{"formula": "Ba7In3O2", "space_group": "Cmmm", "property": "magnetic moments under pressure", "method": {"name": "r²SCAN, from cells of slightly less and more volume with the shape and atoms relaxed, at 0 K", "program": "dft", "known_error": "In our tests of r²SCAN on three strongly magnetic metals, the net moment's fall with pressure was within 12% of the measured one in two of them, but three times too small in YFe₂, and in 29 crystals whose d ln m/d ln V was 1 or more, another meta-GGA found no magnetic order in half, and typically differed by a factor of two in the rest."}, "caution": "The crystal's structure or ground state is in some doubt; see the notes after the results.", "values": {"log_moment_slope_with_log_volume": null, "hydrostatic_bulk_modulus_GPa": 32.7}, "structure": {"cell": {"a": 5.395, "b": 26.651, "c": 5.594}, "sites": [["Ba", "2a", 0, 0, 0], ["Ba", "4i", 0, 0.2044, 0], ["Ba", "4i", 0, 0.4002, 0], ["Ba", "4j", 0, 0.1065, 0.5], ["In", "2c", 0.5, 0, 0.5], ["In", "4j", 0, 0.2916, 0.5], ["O", "4i", 0, 0.104, 0]], "relaxed_in": "r²SCAN", "starting_structure": "a calculated one from the Alexandria database"}, "ground_state": {"method": "r²SCAN", "program": "dft", "energy_above_hull_meV_per_atom": 7, "magnetic_order": "ferromagnetic", "kind_of_order_is_decided_in_this_method": false}, "notes_on_the_results": {"notes": ["With 2% less and more volume (steps of 0.02 in ln V), and the shape and atoms relaxed, in the same magnetic order, the pressure changes by +0.68 and −0.63 GPa, which is a bulk modulus of 32.7 GPa. Each 1% of volume changes a by 0.30%, b by 0.37% and c by 0.32%.", "The moments are too weak for a slope, at 0.050 μB per atom. From the squeezed cell to the stretched one, the integral of the spin density's size is 0.049, 0.050 and 0.050 μB per atom.", "The remaining notes are on the crystal's structure and ground state.", "The magnetic order is undecided, since a rougher run with opposed spins, which are slight within the atomic spheres, ended near or below parallel spins and wasn't followed up. DFT often gives a metal weak moments that the real one lacks, so this one's may not be real."]}, "run_times": {"this_property": ["r²SCAN relaxation in a fixed cell, 6 runs (12 atoms, 270 k-points, spin-polarised): from 43 s (2 steps) to 91 s (4 steps) on 16 vCPUs (AMD EPYC), summing to 6.3 min."]}}